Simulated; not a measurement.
{"formula": "NaCeP2Se6", "space_group": "P2_1/c", "property": "relaxed structure and ground state", "method": {"name": "PBEsol", "program": "VASP 6.6.1", "in_general": "The crystal is relaxed with density functional theory in VASP, a plane-wave PAW code, using PBEsol, a GGA functional, with spin. DFT starts from a learned potential's guess (PET-MAD or PET-OMat) where that lies near the starting structure, and from the starting structure too where the guess goes far. A few collinear magnetic orders are tried wherever a moment survives, and the relaxation keeps the starting symmetry unless such an order lowers it. All this is at 0 K, for perfectly ordered crystals, without zero-point energy, spin–orbit coupling, a Hubbard U or long-range dispersion forces. VASP gives the energies, forces and stresses, and our own optimiser moves the atoms and the cell, with the stress corrected for the finite cutoff.", "caveats": ["The ground state's runs didn't search the filling of the open d or f shell, so a state of lower energy, perhaps with a gap, may have been missed."]}, "notes": ["Ce's 4f electrons are in the valence. Functionals often place such levels poorly, and we haven't tested PBEsol on them."], "caution": "Some of these results are doubtful; see the notes after them.", "structure": {"cell": {"a": 12.133, "b": 7.687, "c": 11.587, "beta": 112.02}, "sites": [["Na", "4e", 0.1439, 0.1063, 0.369], ["Ce", "4e", 0.3427, 0.6061, 0.5862], ["P", "4e", 0.1966, 0.6145, 0.2462], ["P", "4e", 0.3226, 0.0976, 0.7465], ["Se", "4e", 0.0944, 0.5046, 0.3488], ["Se", "4e", 0.1145, 0.7061, 0.0528], ["Se", "4e", 0.207, 0.208, 0.1209], ["Se", "4e", 0.315, 0.6769, 0.8524], ["Se", "4e", 0.4106, 0.1953, 0.9385], ["Se", "4e", 0.4525, 0.5336, 0.1819]], "relaxed_in": "PBEsol", "starting_structure": "a measured one from the Crystallography Open Database", "before_relaxation": {"space_group": "P2_1/c", "cell": {"a": 12.142, "b": 7.698, "c": 11.74, "beta": 111.55}, "sites": [["Na", "4e", 0.1402, 0.1071, 0.3767], ["Ce", "4e", 0.3431, 0.6059, 0.5885], ["P", "4e", 0.1934, 0.6123, 0.249], ["P", "4e", 0.3186, 0.0991, 0.7478], ["Se", "4e", 0.0863, 0.5017, 0.3432], ["Se", "4e", 0.1132, 0.7015, 0.0594], ["Se", "4e", 0.2031, 0.2074, 0.1269], ["Se", "4e", 0.3101, 0.6794, 0.8541], ["Se", "4e", 0.4062, 0.1951, 0.9365], ["Se", "4e", 0.4485, 0.5257, 0.182]]}}, "values": {"volume_Å3_per_atom": 25.04, "density_g_per_cm3": 4.63, "formation_energy_eV_per_atom": -0.725, "band_gap_eV": 0.07, "least_direct_gap_eV": 0.09, "magnetic_order": "ferromagnetic", "net_spin_moment_μB_per_formula_unit": 1.0, "largest_atomic_spin_moment_μB": 0.96}, "measured": ["Measured at an unlisted temperature: a = 12.142 Å, b = 7.698 Å, c = 11.740 Å and β = 111.55° (Aitken et al., Inorganic Chemistry, 2001; COD 4317421). The relaxed volume is 1.8% smaller. In the measured cell, the relaxed fractional coordinates put every atom within 0.12 Å of its measured place."], "notes_on_the_results": {"notes": ["Relaxed NaCeP₂Se₆: space group P2_1/c, 40 atoms in the primitive cell, 25.04 Å³ per atom, 4.63 g/cm³", "Neighbours: Na has 8 Se at 3.06 to 3.66 Å [1 more Se at 4.26 Å]. Ce has 9 Se at 3.02 to 3.32 Å. P1 and P2 have 3 Se at 2.18 to 2.22 Å and 1 P at 2.23 Å. Se1 and Se3 have 1 P at 2.18 to 2.19 Å, 2 Na at 3.08 to 3.33 Å and 1 Ce at 3.03 to 3.32 Å. Se2 has 1 P at 2.20 Å, 1 Ce at 3.02 Å and 2 Na at 3.32 and 3.66 Å. Se4 and Se5 have 1 P at 2.20 to 2.21 Å, 1 Na at 3.06 to 3.39 Å and 2 Ce at 3.09 to 3.27 Å. Se6 has 1 P at 2.22 Å and 2 Ce at 3.09 Å. The shortest Ce–P distance is 3.67 Å and Na–P 3.77 Å.", "Formation energy: −0.725 eV per atom, from bcc Na (space group Im-3m), fcc Ce (space group Fm-3m), black P (space group Cmce; measured enthalpies usually start from red P or else from white P, which lies higher) and trigonal Se (space group P3_121).", "Magnetism: undecided, since the lowest states are too close to rank with confidence. One has opposed spins and no net moment, and the results here are for another, which is ferromagnetic, with a net moment of 1.00 μB per formula unit (μ₀M = 0.047 T). The pairs that Se bridges at over 140° are Ce–Se–Ce at 6.20 Å (154°). The moments within atomic spheres, whose radii are about 0.4 of each atom's shortest bond and so grow with it, are Ce 0.96 μB.", "This is the lowest state found from eight collinear starts. On the structure relaxed from parallel spins, rougher runs with fewer k-points give the states these energies in meV per Ce, by the share of Ce–Ce pairs that are opposed: none at 5.19 Å, none at 5.73 Å, none at 6.20 Å and all at 7.96 Å, −0.1; parallel, 0; all at 5.19 Å, none at 5.73 Å, all at 6.20 Å and all at 7.96 Å, +1.3; all at 5.19 Å, all at 5.73 Å, none at 6.20 Å and all at 7.96 Å, +2.2. The differences below zero are too small for those runs to tell, and weren't followed up. The list leaves out further states, from +2.2 up.", "Band gap (PBEsol): 0.07 eV, indirect, from Γ to a point near k = (0, 0.28, 0). At their nearest, the two edges' k-points lie 0.23 Å⁻¹ apart. Both edges belong to the majority spin. The least direct gap within one spin is 0.09 eV, at a point near k = (0, 0.26, 0). Here k is in the reciprocal axes of the conventional cell."]}, "run_times": {"this_calculation": ["The learned potential PET-MAD, first guess at the structure, which DFT may not use (40 atoms): 13 s on 4 vCPUs (Intel Xeon).", "VASP, PBEsol single point, 12 runs: from 2.9 min (40 atoms, 9 k-points, spin-polarised, light settings) to 6.8 h (80 atoms, 12 k-points, spin-polarised, light settings) on 32 vCPUs, summing to 9.3 h.", "The learned potential PET-OMat, finite-difference Hessian to precondition DFT's relaxation, 2 runs (40 atoms): 15 to 18 s each on 4 vCPUs.", "VASP, PBEsol relaxation, 2 runs (40 atoms, spin-polarised): 2.0 h (24 k-points, 12 steps) and 3.4 h (12 k-points, 10 steps) on 32 vCPUs (Intel Xeon).", "VASP, PBEsol single point with band energies (40 atoms, 48 k-points, bands at 88 k-points, spin-polarised): 60 min on 32 vCPUs (AMD EPYC).", "Together these used 504 vCPU-hours."]}}